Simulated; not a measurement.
{"formula": "Tl2ZnGeTe4", "space_group": "I-42m", "property": "band gap", "method": {"name": "HSE06, without phonons or spin–orbit coupling, but for the values that name the coupling", "program": "dft", "known_error": "In our tests on 27 semiconductors to which it gave under 1 eV, HSE06 missed the measured gap by 0.2 eV on average."}, "notes": ["HSE06's band edges were sought on its k-mesh, at points where the ground state's bands lie at or near their edges, and where its own levels pointed to a narrower gap. So a place that symmetry doesn't fix is usually taken from those bands, and is only rough.", "The change that spin–orbit coupling makes to the gap is from HSE06 made self-consistent with it.", "In our tests on 16 gaps under 4 eV, HSE06 with the coupling was 0.2 eV narrower than measured on average, and it can be 1 eV narrower in an ionic crystal.", "Coordinates of k are in the reciprocal axes of the conventional cell.", "The remaining notes are on the crystal's structure and ground state.", "The ground state's two gaps alone don't show whether spin–orbit coupling has inverted the bands."], "caution": "Some of these results are doubtful; see the notes after them.", "structure": {"cell": {"a": 8.446, "c": 6.826}, "sites": [["Tl", "4c", 0, 0.5, 0], ["Zn", "2a", 0, 0, 0], ["Ge", "2b", 0, 0, 0.5], ["Te", "8i", 0.1693, 0.1693, 0.2574]], "relaxed_in": "r²SCAN+rVV10", "starting_structure": "a calculated one, made by putting other elements into a structure from the Materials Project or the Crystallography Open Database and relaxing it with the learned potential PET-OMat"}, "values": {"band_gap_eV": 0.7, "gap_type": "indirect, but nearly direct", "valence_top_at": "zone-boundary point k = (1, 0, 0)", "conduction_bottom_at": "near k = (0, 0, 0.82)", "least_direct_gap_eV": 0.71, "least_direct_gap_at": "near k = (0, 0, 0.82)", "band_gap_with_spin_orbit_eV": 0.56, "gap_type_with_spin_orbit": "direct, or nearly so", "least_direct_gap_with_spin_orbit_eV": 0.56}, "ground_state": {"method": "r²SCAN+rVV10", "program": "dft", "energy_above_hull_meV_per_atom": 0, "band_gap_eV": 0.47, "band_gap_with_spin_orbit_eV": 0.38, "magnetic_order": "none"}, "notes_on_the_results": {"notes": ["At their nearest, the two edges' k-points lie 0.17 Å⁻¹ apart.", "In so narrow a gap the coupling may have inverted the bands, which this calculation doesn't check."]}, "run_times": {"this_property": ["HSE06 single point with band energies, 2 runs (8 atoms): 22 s (4×4×4 k-mesh, bands at 5 k-points) and 43 s (45 k-points, bands at 6 k-points) on 16 vCPUs (Intel Xeon).", "HSE06+SOC single point with band energies (8 atoms, 45 k-points, bands at 4 k-points): 2.1 min on 32 vCPUs (Intel Xeon).", "Together these used 83 vCPU-minutes."]}}